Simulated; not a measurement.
{"formula": "Mg3Pd7", "space_group": "C2/m", "property": "electric field gradients and quadrupole couplings", "method": {"name": "r²SCAN", "program": "our DFT code", "known_error": "In our tests on 74 crystals, 83 quadrupole couplings of various elements lay typically 10% from the measured ones, and within 25% four times in five, though small ones can be far off."}, "notes": ["The gradients are for atoms at rest. Vzz is the tensor's principal value of largest size. A coupling is the size of eQVzz/h, for the isotope's tabulated quadrupole moment Q (Stone, IAEA, INDC(NDS)-0833, 2021). A site's number counts its element's sites in the structure's order.", "At Pd1, Pd2, Pd3 and Pd4, a coarser mesh of k-points may change the gradient by up to a quarter, or by 0.04 × 10²¹ V/m² where it is small."], "caution": "Some of these results are doubtful; see the notes after them.", "structure": {"cell": {"a": 14.183, "b": 4.042, "c": 5.519, "beta": 104.95}, "sites": [["Mg", "2a", 0, 0, 0], ["Mg", "4i", 0.1932, 0, 0.6209], ["Pd", "2c", 0, 0, 0.5], ["Pd", "4i", 0.2028, 0, 0.1199], ["Pd", "4i", 0.3947, 0, 0.6818], ["Pd", "4i", 0.4017, 0, 0.1837]], "relaxed_in": "r²SCAN", "starting_structure": "a calculated one from the Alexandria database"}, "values": {"sites": {"Mg1": {"Vzz_1e21_V_per_m2": -0.15, "asymmetry": 0.44, "Vzz_axis": "at 43° to its shortest bond (to Pd)", "isotope": "25Mg", "quadrupole_coupling_size_MHz": 0.739, "highest_NQR_line_MHz": 0.214}, "Mg2": {"Vzz_1e21_V_per_m2": 0.31, "asymmetry": 0.67, "Vzz_axis": "at 57° to its shortest bond (to Pd)", "isotope": "25Mg", "quadrupole_coupling_size_MHz": 1.47, "highest_NQR_line_MHz": 0.411}, "Pd1": {"Vzz_1e21_V_per_m2": -5.54, "asymmetry": 0.51, "isotope": "105Pd", "quadrupole_coupling_size_MHz": 88.4, "highest_NQR_line_MHz": 25.4}, "Pd2": {"Vzz_1e21_V_per_m2": 4.77, "asymmetry": 0.5, "isotope": "105Pd", "quadrupole_coupling_size_MHz": 76.1, "highest_NQR_line_MHz": 21.8}, "Pd3": {"Vzz_1e21_V_per_m2": -5.23, "asymmetry": 0.43, "isotope": "105Pd", "quadrupole_coupling_size_MHz": 83.5, "highest_NQR_line_MHz": 24.2}, "Pd4": {"Vzz_1e21_V_per_m2": -4.19, "asymmetry": 0.16, "isotope": "105Pd", "quadrupole_coupling_size_MHz": 66.9, "highest_NQR_line_MHz": 20.0}}}, "ground_state": {"method": "r²SCAN", "program": "our DFT code", "energy_above_hull_meV_per_atom": 9, "magnetic_order": "none"}, "notes_on_the_results": {"notes": ["The gradient at Pd1, Pd2, Pd3 and Pd4 is what is left of large parts that cancel. In our repeats of gradients over 0.3 × 10²¹ V/m² that passed our other checks, our DFT code's and VASP's sizes differed by over a quarter at 3 of 36 sites of Pd and 12 of 55 of Pt."]}, "run_times": {"this_property": ["Our DFT code, r²SCAN single point with electric field gradients, 2 runs (10 atoms): 20 s (1,344 k-points) and 39 s (2,646 k-points) on 16 vCPUs (AMD EPYC)."]}}